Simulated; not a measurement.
{"formula": "Ba2NbWO6", "space_group": "Fm-3m", "property": "band gap and magnetic moments under pressure", "method": {"name": "r²SCAN+U (U = 3 eV on W), from cells of slightly less and more volume with the shape and atoms relaxed, at 0 K", "program": "dft", "known_error": "In our tests of r²SCAN on nine mostly stiff crystals without moments, the gap's dE/d ln V was on average 1.0 eV from the measured one and its dE/dP 7 meV per GPa, though a soft crystal's error per GPa can be many times that, and those tests say nothing of a magnet's slopes."}, "notes": ["The slopes leave out spin–orbit coupling, which can change them.", "The remaining notes are on the crystal's structure and ground state.", "The gap in r²SCAN+U may be too narrow, but a U on Mo or W can also open a gap in a crystal that is really a metal.", "The magnetic orders were compared without spin–orbit coupling, which is strong on W, and can change which is lowest.", "r²SCAN+U can choose the wrong magnetic order, or give one to a crystal that really has none."], "caution": "The crystal's structure or ground state is in some doubt; see the notes after the results.", "values": {"gap_slope_with_pressure_meV_per_GPa": -30.2, "gap_slope_with_log_volume_eV": 5.17, "least_direct_gap_slope_with_log_volume_eV": 3.94, "log_moment_slope_with_log_volume": 0.5, "hydrostatic_bulk_modulus_GPa": 171}, "structure": {"cell": {"a": 8.22}, "sites": [["Ba", "8c", 0.25, 0.25, 0.25], ["Nb", "4a", 0, 0, 0], ["W", "4b", 0.5, 0.5, 0.5], ["O", "24e", 0.2435, 0, 0]], "relaxed_in": "r²SCAN+U (U = 3 eV on W)", "starting_structure": "a calculated one from the Alexandria database"}, "ground_state": {"method": "r²SCAN+U", "program": "dft", "energy_above_hull_meV_per_atom": 30, "band_gap_eV": 0.79, "band_gap_with_spin_orbit_eV": 0.8, "magnetic_order": "antiferromagnetic"}, "notes_on_the_results": {"notes": ["With 2% less and more volume (steps of 0.02 in ln V), and the shape and atoms relaxed, in the same magnetic order, the pressure changes by +3.58 and −3.26 GPa, which is a bulk modulus of 171 GPa.", "The r²SCAN+U gap changes by −105 meV when squeezed and by +102 meV when stretched, so dE/d ln V is 5.17 eV and dE/dP is −30.2 meV per GPa.", "The least direct gap changes by −79 meV when squeezed and by +78 meV when stretched, so its dE/d ln V is 3.94 eV and its dE/dP is −23.0 meV per GPa.", "The integral of the spin density's size, which is 0.28 μB per atom, changes by −1.02% when squeezed and by +0.98% when stretched, so d ln m/d ln V is 0.50.", "The remaining notes are on the crystal's structure and ground state.", "The lowest calculated mixture of competing phases rests on the fitted energy of W, with which that metal's compounds are usually off by 0.1 eV for each of its atoms, and seldom by over 0.3. Alloys and other metal-rich compounds of W are left out in r²SCAN+U, and one of them might lower the mixture."]}, "run_times": {"this_property": ["r²SCAN+U relaxation in a fixed cell, 5 runs (20 atoms, 150 k-points, spin-polarised): from 12 s (2 steps) to 20 s (3 steps) on 16 vCPUs (AMD EPYC), summing to 78 s.", "r²SCAN+U single point with band energies, 3 runs (20 atoms, 150 k-points, bands at 17 k-points, spin-polarised): 11 to 14 s each on 16 vCPUs (AMD EPYC), summing to 38 s.", "Together these used 31 vCPU-minutes."]}}